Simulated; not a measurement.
{"formula": "RbCmS2", "space_group": "P6_3/mmc", "property": "band gap", "method": {"name": "HSE06, without phonons or spin–orbit coupling, but for the values that name the coupling", "program": "dft", "known_error": "We have no test on such magnets, and in our tests on four magnetic dioxides of actinides HSE06 missed the measured gap by 0.3 eV on average."}, "notes": ["Whether the gap is direct is judged in the zone of the magnetic cell, which is twice as large as the crystal's primitive cell and folds its bands.", "That is with the moments along c, and is only an estimate, since a magnet's band edges may be other states in the two methods.", "The remaining notes are on the crystal's structure and ground state.", "Nearly all the compounds of Cm from which the hull is built are copies of like elements' compounds, so a missing competing phase is likelier than usual.", "r²SCAN+rVV10 can choose the wrong magnetic order, or give one to a crystal that really has none."], "values": {"band_gap_eV": 3.12, "gap_type": "direct", "least_direct_gap_eV": 3.12, "band_gap_with_spin_orbit_eV": 2.97}, "structure": {"cell": {"a": 4.126, "c": 15.268}, "sites": [["Rb", "2c", "1/3", "2/3", 0.25], ["Cm", "2a", 0, 0, 0], ["S", "4f", "1/3", "2/3", 0.5986]], "relaxed_in": "r²SCAN+rVV10", "starting_structure": "a guess, made by putting other elements into another crystal's structure, with its cell estimated from like compounds, by learned potentials and a fit to DFT's volumes"}, "ground_state": {"method": "r²SCAN+rVV10", "program": "dft", "energy_above_hull_meV_per_atom": 0, "band_gap_eV": 2.47, "band_gap_with_spin_orbit_eV": 2.32, "magnetic_order": "antiferromagnetic"}, "notes_on_the_results": {"notes": ["The gap with spin–orbit coupling is HSE06's, less the 0.15 eV that the coupling takes from the gap in r²SCAN+rVV10 on this structure."]}, "run_times": {"this_property": ["HSE06 single point with band energies (16 atoms, 20 k-points, bands at 7 k-points, spin-polarised): 6.4 min on 16 vCPUs (Intel Xeon)."]}}